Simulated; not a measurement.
{"title": "Electromigration: the electrons' wind on Si as it jumps into a vacancy of Pt2Si", "method": "Plane-wave PAW DFT, at 570 eV with a Fermi–Dirac smearing of 0.1 eV and no spin–orbit coupling, in a cell of 96 sites at the cold lattice. r²SCAN relaxed this named jump's ends, from shaken starts, and its path, by a nudged elastic band of five images that also tried three routes to the side, and searched its start and top for lower electronic states. Other routes through the crystal weren't searched here. On a spline through that band, and with no further relaxation, 17 images gave self-consistent Hamiltonians on 4×4×4 k-points, which the program projected on s, p and d orbitals on 2×2×2. The highest energy is that of a parabola through the top three. The wind is from our own script, and not from that program. It sets each Hamiltonian into the infinite crystal, solves for the scattered waves at the Fermi level (broadened by 0.06 eV) to all orders, fills them as a current would with one relaxation time for all, and sums their work on the atom and its yielding neighbours. Between images it interpolates the Hamiltonians by a cubic, and takes more points of that wherever the force peaks. PBEsol, RPBE and LAK take the same path, scaled to each one's own volume of the crystal, and start from the same spin state. This is a jump in the bulk, whereas atoms in a thin line mostly move along its boundaries and faces. LAK's energies aren't given.", "our tests": "From cells of 64 sites to ones of 108 or 125, r²SCAN's K changed by 1 to 11% for the own atoms of Al, Cu and Mo, by 9 µΩ·cm (over half of a value near zero) for Rh's, and by 40% for Ni in NiAl. From about 100 sites to twice as many, it changed by 7% for that jump and by 4% for one of Al in CuAl2. Twice as many images changed it by 2% or less for Mn in Cu and Nb in Al3Nb, by 3 and 12 µΩ·cm (17% and nearly all, of values near zero) for Ir in IrAl and Rh in RhSi, and by 6 to 48% for Co in Cu, Rh, Ir, W and Co2Si, whose electronic state seems to switch on the way. A band of 11 images changed it by at most 5% in five crooked jumps, and twice the broadening raised Mo's by 11%. On unrelaxed jumps in PBEsol, a rough second route through the program's own linear response gave the force at the top within about 15% in Cu and Al and 35% in Mo. The single relaxation time is untested, and matters most where electrons and holes nearly cancel.", "lab check": "This method missed its lab check. Against 14 firmly measured effective charges times resistivities, nearly all in noble or simple metals, the main method had the wrong sign in 1 (sodium, whose cold cell distorted), and erred by a factor of 1.7 on average, with a wrong sign counted as tenfold. Against 14 less certain ones it had the wrong sign in 4, and the factor was 3.3. In transition metals its sign was wrong in 3 of 4. Most measurements include the direct force, and laboratories differ severalfold. We found none for Ru, Mo, Rh, Ir, W or a compound.", "host": {"formula": "Pt2Si", "structure": "space group I4/mmm", "space group": "I4/mmm (139)", "a, b and c in r²SCAN, Å": [3.945, 3.945, 5.954]}, "jump": {"sites": "from the Si site to another", "length, Å": 3.95, "in units of a, b and c": [-1.0, 0.0, 0.0], "its path, in r²SCAN": "With its copies this jump leads only within layers. The path bends 1.3 Å off the straight line. It passes through a well 0.3 eV deep, and so is really more than one hop."}, "result": {"about": "K is the current's work over the whole jump, divided by the jump's length, the charge e and the current density. It's negative where the atom is pushed along the electrons' flow, towards the anode, and K over the metal's resistivity is the wind's part of this jump's effective charge Z*. The field's direct force isn't in it. An element's measured Z* combines all the jumps that carry it through the crystal, and a solute's also has the flow of vacancies around it.", "the wind's coefficient K, in µΩ·cm, for a current along the jump": {"r²SCAN": -84, "PBEsol": -78, "RPBE": -84, "LAK": -92}, "K with the Fermi level 0.05 eV lower and higher, in r²SCAN": [-85, -82], "direction": "As calculated, with the current along the jump, the wind pushes it along the electrons' flow in each method, and their range is 17% of their mean. K's real sign may be the opposite, since this method often had the wrong sign against the few, uncertain measurements in transition metals.", "the size of its mean force at 10 MA/cm², in r²SCAN, eV/µm": 0.084, "the highest energy over the start, with no current, eV": {"r²SCAN": 3.03, "PBEsol": 3.07, "RPBE": 2.67}, "rates": {"about": "The common logarithm of (kT/h) exp(−E/kT), per second, for this jump once the vacancy is there, with the highest energy as E. The prefactor is assumed, so it may be a power of ten or two off. In our tests, larger cells changed such barriers by up to 7%, or by up to about 2.5 powers of ten at 105 °C.", "105 °C": {"r²SCAN": -27.5, "PBEsol": -28.0, "RPBE": -22.7}, "400 °C": {"r²SCAN": -9.5, "PBEsol": -9.8, "RPBE": -6.8}}}, "along the path, in r²SCAN": {"the atom's progress along the jump at each image, Å": [0.04, 0.26, 0.48, 0.7, 0.94, 1.2, 1.46, 1.73, 2.0, 2.26, 2.51, 2.76, 3.01, 3.26, 3.49, 3.7, 3.9], "energy at each image, eV": [0.0, 0.2, 0.68, 1.34, 2.1, 2.73, 3.01, 2.9, 2.75, 2.91, 3.02, 2.72, 2.06, 1.27, 0.62, 0.18, 0.0], "K in each stretch between images, µΩ·cm": [8, -37, -89, -111, -97, -94, -109, -126, -134, -116, -93, -95, -111, -86, -35, 9], "its nearest atoms in r²SCAN, Å": {"at the start": ["2 Pt at 2.44", "4 Pt at 2.47", "2 Pt at 2.50"], "at the top": ["2 Pt at 2.20", "2 Pt at 2.37"]}, "the whole defect's resistivity, µΩ·cm per at.%": {"by our script, with Ziman's formula, along the jump": {"at the start": 6.33, "at the middle image": 16.9}}}, "series": ["The electrons' wind on the host atoms in conductors for wiring"], "structures, in r²SCAN": {"crystal": {"primitive vectors, Å": [[-3.9455, 0.0, 0.0], [0.0, 3.9455, 0.0], [1.9727, -1.9727, -2.9772]], "atoms, Å": ["Si 0 0 0", "Pt -1.9727 0 -1.4886", "Pt 0 1.9727 -1.4886"], "supercell, in primitive vectors": [[-2, -2, -4], [-1, -1, 2], [-3, 1, -2]]}, "the jump's two sites, Å": [[0.0, 0.0, 0.0], [-3.9455, -0.0, -0.0]], "the atom and its nearest at the start, from its first site": ["Si -0.043 0 0", "Pt -2.006 0 1.443", "Pt -2.006 0 -1.445", "Pt 0.006 -1.982 -1.475", "Pt 0.006 -1.982 1.475", "Pt 0.006 1.981 1.476", "Pt 0.006 1.982 -1.475", "Pt 1.968 0 -1.482", "Pt 1.968 0 1.481", "Si 0.021 3.967 0.001", "Si 0.021 -3.967 0.001", "Si 3.945 0 0", "Si -1.998 -1.95 -2.921", "Si -1.997 -1.948 2.923", "Si -1.997 1.948 2.922", "Si -1.998 1.949 -2.922", "Si 1.969 -1.974 2.978", "Si 1.97 -1.975 -2.977", "Si 1.97 1.975 -2.977", "Si 1.97 1.974 2.978"], "the atom and its nearest at the top, from its first site": ["Si -1.502 0.973 0.001", "Pt -2.044 -0.048 1.876", "Pt -2.04 -0.048 -1.876", "Pt -0.039 2.008 1.553", "Pt -0.038 2.008 -1.551", "Pt -3.904 1.973 1.467", "Pt -3.904 1.972 -1.467", "Si -2.004 2.041 3.05", "Si -2.005 2.041 -3.05", "Si 0.012 3.963 0", "Pt -1.974 3.999 1.501", "Pt -1.975 3.999 -1.5", "Pt -0.028 -1.947 1.485", "Pt -0.027 -1.948 -1.483", "Pt 1.903 0.018 1.466", "Pt 1.904 0.018 -1.468", "Si -3.944 3.938 0", "Pt -3.936 -1.966 1.482", "Pt -3.934 -1.966 -1.485", "Si -1.965 -2.118 3.007", "Si -1.964 -2.118 -3.007"]}, "run_times": ["r²SCAN relaxation of the perfect crystal (3 atoms): 18 s on 8 vCPUs (AMD EPYC).", "r²SCAN relaxations and nudged elastic band in the DFT code (95 atoms): 5,754 s on 16 vCPUs (Intel Xeon 6975P-C).", "r²SCAN single points along a jump, with their models in local orbitals, in the DFT code (95 atoms): 4,216 s on 32 vCPUs (Intel Xeon).", "PBEsol stresses of the perfect crystal, for its volume, in the DFT code (3 atoms): 26 s on 8 vCPUs (AMD EPYC).", "PBEsol single points along a jump, with their models in local orbitals, in the DFT code (95 atoms): 3,134 s on 32 vCPUs (Intel Xeon).", "RPBE stresses of the perfect crystal, for its volume, in the DFT code (3 atoms): 25 s on 8 vCPUs (AMD EPYC).", "RPBE single points along a jump, with their models in local orbitals, in the DFT code (95 atoms): 2,399 s on 32 vCPUs (AMD EPYC).", "LAK stresses of the perfect crystal, for its volume, in the DFT code (3 atoms): 37 s on 8 vCPUs (AMD EPYC).", "LAK single points along a jump, with their models in local orbitals, in the DFT code (95 atoms): 2,650 s on 32 vCPUs (AMD EPYC).", "r²SCAN residual resistivity in the DFT code (95 atoms): 457 s on 16 vCPUs (Intel Xeon Platinum 8488C)."]}